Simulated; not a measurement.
{"formula": "Rb3Sc3NpS8", "space_group": "R-3m", "property": "effective masses", "method": {"name": "r²SCAN+rVV10 without spin–orbit coupling or phonons, as the bare bands' conductivity masses, averaged over each edge's carriers at 300 K", "program": "The DFT code and BoltzTraP2 26.3.1"}, "notes": ["A carrier's mass is the harmonic mean over directions.", "The distance to the next band is the least at one k-point, among the states within 0.1 eV of the edge.", "The masses are averaged over magnetic domains.", "The moments are held in their order, which a real crystal may have lost at 300 K. Another order, even of nearly the same energy, can halve or double a heavy mass.", "Values are capped at 50 mₑ. A heavier mass is only rough, and the interpolation's noise can make it far too light.", "In reality an actinide's 5f bands are much changed by spin–orbit coupling and by correlation, which are left out, so the figures for any edge that is made of them are only a rough guide.", "The remaining notes are on the crystal's structure and ground state.", "A partly filled 5f shell has several states in r²SCAN, and a calculation can end in one that is up to 0.1 eV per atom above the lowest, with another gap and another ranking of the magnetic orders.", "The ground state's moments on neptunium are the spins alone, without the orbital moments that spin–orbit coupling brings. The real moments on neptunium, and their order, may be quite different, or they may vanish.", "r²SCAN puts the filled 5f levels of neptunium too high and the empty ones too low, so the real gap may be much wider than r²SCAN's.", "r²SCAN+rVV10 can choose the wrong magnetic order, or give one to a crystal that really has none."], "caution": "Some of these results are doubtful; see the notes after them.", "values": {"electron_mass_mₑ": 3.6, "electron_masses_by_direction_mₑ": {"in the ab plane": 2.4, "along c": "over 50"}, "electron_density_of_states_mass_mₑ": 6.3, "effective_density_of_conduction_states_at_300_K_per_cm3": 4e+20, "distance_to_the_next_conduction_band_of_its_spin_eV": 0.05, "hole_mass_mₑ": 8.5, "hole_masses_by_direction_mₑ": {"in the ab plane": 7.4, "along c": 12}, "hole_density_of_states_mass_mₑ": 5.0, "effective_density_of_valence_states_at_300_K_per_cm3": 2.8e+20, "distance_to_the_next_valence_band_of_its_spin_eV": 0.22}, "structure": {"cell": {"a": 7.652, "c": 23.073}, "sites": [["Rb", "9d", 0.5, 0, 0.5], ["Sc", "9e", 0.5, 0, 0], ["Np", "3a", 0, 0, 0], ["S", "6c", 0, 0, 0.2728], ["S", "18h", 0.1618, 0.8382, 0.6043]], "relaxed_in": "r²SCAN+rVV10", "starting_structure": "a calculated one from the Alexandria database"}, "ground_state": {"method": "r²SCAN+rVV10", "program": "dft", "energy_above_hull_meV_per_atom": 12, "magnetic_order": "antiferromagnetic"}, "notes_on_the_results": {"notes": ["Electrons: 2.40 mₑ in the ab plane and 240 along c, with a harmonic mean of 3.59. Their density-of-states mass, with all bands and valleys, is 6.29 mₑ. At the edge's own wavevector, the next band of its spin lies 0.12 eV higher. Among the states within 0.1 eV of the edge, that vertical distance falls to about 0.05 eV.", "The gap of these bands, 1.01 eV, is well under HSE06's, 2.82, so their edges may be other states than the real ones, or have other shapes.", "The magnetic cell is twice as large as the crystal's primitive cell. That folds the bands, so the next band can be the same one, brought from another wavevector."], "on_the_method": {"known_error": "We have no test on magnets or on bands as narrow as its electrons' and holes', whose masses depend strongly on the functional, and whose real carriers often hop as small polarons."}}, "run_times": {"this_property": ["r²SCAN+rVV10 single point with band energies, 4 runs (30 atoms, 64 k-points, spin-polarised): from 3.5 min (bands at 26 k-points) to 6.4 min (bands at 320 k-points) on 16 vCPUs, summing to 20 min.", "BoltzTraP2, band interpolation and Boltzmann transport (30 atoms, 12 bands, 175 irreducible k-points): 4 s on 4 vCPUs (AMD EPYC).", "Together these used 5.3 vCPU-hours."]}}